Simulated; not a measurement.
{"formula": "Y2CI2", "space_group": "P-3m1", "property": "band gap under pressure", "method": {"name": "r²SCAN+rVV10, from cells of slightly less and more volume with the shape and atoms relaxed, at 0 K", "program": "dft", "known_error": "In our tests of r²SCAN on nine mostly stiff crystals without moments, the gap's dE/d ln V was on average 1.0 eV from the measured one and its dE/dP 7 meV per GPa, though a soft crystal's error per GPa can be many times that."}, "notes": ["Its molecules, chains or layers are only weakly bound to one another, so the modulus, and any slope per GPa, is rough.", "The slopes leave out spin–orbit coupling, which can change them.", "The remaining notes are on the crystal's structure and ground state.", "With spin–orbit coupling a gap in r²SCAN+rVV10 is usually too narrow, so it needn't be nearer the real one than the gap without."], "caution": "Some of these results are doubtful; see the notes after them.", "values": {"gap_slope_with_pressure_meV_per_GPa": -56.1, "gap_slope_with_log_volume_eV": 1.86, "least_direct_gap_slope_with_log_volume_eV": 0.84, "hydrostatic_bulk_modulus_GPa": 33.2}, "structure": {"cell": {"a": 3.858, "c": 10.469}, "sites": [["Y", "2d", "1/3", "2/3", 0.1251], ["C", "1a", 0, 0, 0], ["I", "2d", "1/3", "2/3", 0.6692]], "relaxed_in": "r²SCAN+rVV10", "starting_structure": "a calculated one from the Materials Project"}, "ground_state": {"method": "r²SCAN+rVV10", "program": "dft", "energy_above_hull_meV_per_atom": 0, "band_gap_eV": 0.76, "band_gap_with_spin_orbit_eV": 0.52, "magnetic_order": "none"}, "notes_on_the_results": {"notes": ["With 2% less and more volume (steps of 0.02 in ln V), and the shape and atoms relaxed, the pressure changes by +0.75 and −0.57 GPa, which is a bulk modulus of 33.2 GPa. Each 1% of volume changes a by 0.17% and c by 0.65%.", "The r²SCAN+rVV10 gap changes by −37 meV when squeezed and by +37 meV when stretched, so dE/d ln V is 1.86 eV and dE/dP is −56.1 meV per GPa.", "The least direct gap changes by −17 meV when squeezed and by +17 meV when stretched, so its dE/d ln V is 0.84 eV and its dE/dP is −25.2 meV per GPa.", "A slope of under 1 eV in the volume is within the method's error, so even its sign is unsure.", "The remaining notes are on the crystal's structure and ground state.", "At its size, the gap in r²SCAN+rVV10 is typically 20 to 40% too narrow, by our tests, and can be under half the real one."]}, "run_times": {"this_property": ["r²SCAN+rVV10 relaxation in a fixed cell, 7 runs (5 atoms, 400 k-points): from 3 s (2 steps) to 9 s (4 steps) on 16 vCPUs, summing to 47 s.", "r²SCAN+rVV10 single point with band energies, 3 runs (5 atoms, 192 k-points, bands at 33 k-points): 7 to 8 s each on 4 vCPUs (Intel Xeon), summing to 22 s.", "Together these used 14 vCPU-minutes."]}}